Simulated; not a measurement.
{"property": "hyperfine couplings of a paramagnetic defect, as ESR and ENDOR would see them", "host": "β-Si₃N₄", "formula": "Si3N4", "defect": "B on a site of Si next to C on a site of N", "symbol": "B_Si–C_N", "charge": -1, "spin_S": "1/2", "lies_on": "site 1 of N's 2 kinds (3 Si at a mean 1.73 Å in the crystal)", "method": "Every coupling is calculated by DFT, and not measured, in the plane-wave PAW program VASP 6.6.1 (a patched build), with the tensors as in Szász, Hornos, Marsman and Gali (Phys. Rev. B 88, 075202). Each is under its method's name: the screened hybrid HSE06; DD-PBE0, an unscreened hybrid with a share of 1/ε∞ = 0.248 of exact exchange (with ε∞ from r²SCAN in our DFT code); the meta-GGA r²SCAN; or the GGA PBEsol. With less exact exchange a trapped carrier tends to spread further. The cell has 168 sites, on r²SCAN's lattice from our DFT code, with the Γ point alone, a cutoff of 400 eV and the PAW files B, C, N and Si_GW. The starting structure and the spin came from an earlier search over sites, shapes and spins, in r²SCAN and HSE06 in our DFT code. HSE06 relaxed it at that spin, aiming at forces under 0.05 eV/Å. Each method was then made self-consistent at that one structure and spin, from HSE06's orbitals. The contact term includes VASP's perturbative term for the core's polarisation at B, C and N, which VASP finds with a GGA's potential in every method. It leaves out the frozen core's polarisation at Si. The calculation is scalar-relativistic, with no spin–orbit coupling, and so has no g shift and no orbital term. It has no vibrations either. Nuclear spins, moments and abundances are from EasySpin's table, after Stone (IAEA INDC(NDS)-0658 and 0650).", "lab_check": "For nuclei other than transition-metal guests' own, the method passed its check against 73 measured couplings of 45 centres: HSE06's median error in a coupling's size was 7%, with 65 within 30%. DD-PBE0's was 7%, r²SCAN's 10% and PBEsol's 19%. HSE06's median error in 16 measured quadrupole couplings' sizes was 8%, and 58 of 71 centres had the point group of their source's model. Signs weren't checked, and many of the measured values were read from abstracts or from others' tables. Another 8 measured centres have no finished calculation.", "known_error": "In tests in HSE06 on a few centres, the largest coupling of the atom with the most spin changed by up to 7% in a cell twice as large (5 centres, in SiC, AlN, Si₃N₄ and HfO₂), by up to 3% with a higher cutoff and finer grids (9 centres), and by under 1% when relaxed further (10). In the first two of those tests, weaker couplings changed by up to 11% and 6%. All of those were at the Γ point. For five more centres in smaller cells of InGaZnO₄, In₂O₃ and ZnO, three of them at a mean-value point, the higher cutoff and finer grids changed none by over 4%. In narrower gaps the spin reaches further, and the errors are larger: for Se⁺ in Si, in PBEsol, 512 sites on a mesh changed the nearest Si's coupling by about 20%, and a weaker one by over a factor of two. Each PAW file was tested on a few small radicals or free ions, against all-electron X2C in PySCF in the same functional, with the coupling's operator by our own code. Each isotope below has VASP's error in a for the worst test with s-like spin, and for the worst with pure p or d spin, whose a comes from polarisation alone, where there was such a test. Those errors are percentages of the all-electron HSE06 value, and a positive one lies on the side away from zero. With p or d spin, much of r²SCAN's and PBEsol's difference from HSE06 in a is this error in the core's treatment, so b and the atoms' spins compare the functionals more fairly. The field gradients weren't tested in that way. Quadrupole couplings of B, Zn, Ga, Ge and In may be somewhat off. Searching 61 defects again, with three times the random moves, found a lower state at 7 of their 183 stable charges (4%).", "definitions": "Couplings are for H = S·A·I, with the state's whole spin S, and include the sign of the isotope's magnetic moment. The isotropic part a is the contact term. The axial part b is half of the dipolar principal value of largest size, so an axial tensor has a + 2b along its axis and a − b across it. At g = 2, 28.0 MHz splits a line by 1 mT. Vzz is the electric field gradient's principal value of largest size, and η is |Vxx − Vyy|/|Vzz|. In the methods other than HSE06, b and Vzz are from the principal values whose axes lie nearest to HSE06's. An atom's spin is the net spin, in electrons, of all the space that is nearer to it than to any other atom, so a vacancy's is shared among its neighbours. The parts by angular momentum are those within its PAW sphere, which misses much of a diffuse orbital and can take in some of a neighbour's. Places are in Å from the defect's middle. They and the axes are in the Cartesian frame of the primitive cell below. A small v is a vacancy.", "structure_in_HSE06": {"in_words": "One C lies on a 3-fold site of N, with 1 B at 1.64 Å and 2 Si at 1.82 Å. One B lies on a 4-fold site of Si, with 3 N at 1.62 Å and 1 C at 1.64 Å. Those two atoms are 1.64 Å apart.", "atoms_as_element_x_y_z_spin": ["C -0.75 -0.34 0.00 0.74", "B 0.75 0.34 0.00 0.00", "N 1.52 -0.11 -1.35 0.02", "N 1.52 -0.11 1.35 0.02", "N 0.57 1.95 0.00 0.00", "Si -2.26 0.67 0.00 0.03", "Si -1.06 -2.13 0.00 0.03"]}, "spin_on_all_atoms_by_element": {"HSE06": {"B": 0.0, "C": 0.74, "N": 0.2, "Si": 0.06}, "DD-PBE0": {"B": 0.0, "C": 0.74, "N": 0.2, "Si": 0.06}, "r²SCAN": {"B": -0.01, "C": 0.74, "N": 0.21, "Si": 0.06}, "PBEsol": {"B": 0.0, "C": 0.68, "N": 0.25, "Si": 0.07}}, "isotopes": {"¹³C": {"I": "1/2", "γ/2π_MHz/T": 10.708, "natural_abundance_percent": 1.07, "tests_on_radicals": {"with s-like spin": {"all_electron_a_in_HSE06_MHz": 288, "VASP's_error_percent": {"HSE06": 1, "r²SCAN": 9, "PBEsol": 5}}, "with pure p spin": {"all_electron_a_in_HSE06_MHz": 83.2, "VASP's_error_percent": {"HSE06": 5, "r²SCAN": 40, "PBEsol": 19}}, "VASP's_error_in_b_in_HSE06_percent": 3}}, "¹¹B": {"I": "3/2", "γ/2π_MHz/T": 13.663, "Q_barn": 0.04059, "natural_abundance_percent": 80.1, "tests_on_radicals": {"with s-like spin": {"all_electron_a_in_HSE06_MHz": 375, "VASP's_error_percent": {"HSE06": 1, "r²SCAN": 2, "PBEsol": 4}}, "with pure p spin": {"all_electron_a_in_HSE06_MHz": -22.0, "VASP's_error_percent": {"HSE06": 99, "r²SCAN": -81, "PBEsol": 5}}, "VASP's_error_in_b_in_HSE06_percent": 2}}, "²⁹Si": {"I": "1/2", "γ/2π_MHz/T": -8.465, "natural_abundance_percent": 4.6832, "tests_on_radicals": {"with s-like spin": {"all_electron_a_in_HSE06_MHz": -416, "VASP's_error_percent": {"HSE06": 1, "r²SCAN": -5, "PBEsol": 2}}, "with pure p spin": {"all_electron_a_in_HSE06_MHz": -145, "VASP's_error_percent": {"HSE06": 3, "r²SCAN": -15, "PBEsol": 8}}, "VASP's_error_in_b_in_HSE06_percent": -1}}, "¹⁴N": {"I": "1", "γ/2π_MHz/T": 3.078, "Q_barn": 0.02044, "natural_abundance_percent": 99.632, "tests_on_radicals": {"with s-like spin": {"all_electron_a_in_HSE06_MHz": 127, "VASP's_error_percent": {"HSE06": 2, "r²SCAN": 13, "PBEsol": 5}}, "with pure p spin": {"all_electron_a_in_HSE06_MHz": 26.2, "VASP's_error_percent": {"HSE06": 6, "r²SCAN": 67, "PBEsol": 22}}, "VASP's_error_in_b_in_HSE06_percent": 3}}}, "about_the_shells": "No symmetry was imposed on the runs. The approximate point group has those of the crystal's operations that keep the nearby atoms within 0.07 Å (0.2 Å in a flexible network, if its bonds match), and the main spins and their couplings within 15%, in HSE06 or on a mesh if one was run. Spins and tensors are averaged over it, since the supercell and its k-point often have less symmetry than the defect. Where they split like nuclei by more than that, the group found is too low. A shell is the nuclei of one element that lie about as far from the defect's middle and whose principal values match within about 5% of the largest, by symmetry or by chance. Its values are their mean, and its place, neighbours and axis are those of one of them. Only the defect's own atoms, those with the most spin and the most strongly coupled are given, and none that lies nearly as close to the defect's image in the next cell. The values are for one frozen structure, whose spin can be gathered on fewer atoms than ESR finds. A real centre that hops or tunnels between like distortions shows their average, and one on another of the host's sites may differ.", "approximate_point_group": "Cs", "shells": [{"nucleus": "¹³C", "count": 1, "role": "the defect's own and the one with the most spin in HSE06", "place_Å": "-0.75 -0.34 0.00", "neighbours": "1 B at 1.64 Å and 2 Si at 1.82 Å", "spin_on_each_atom": {"HSE06": 0.74, "DD-PBE0": 0.741, "r²SCAN": 0.738, "PBEsol": 0.677}, "spin_in_its_sphere_in_HSE06": {"s": 0.022, "p": 0.371}, "isotropic_a_MHz": {"HSE06": 65.2, "DD-PBE0": 64.8, "r²SCAN": 118, "PBEsol": 51.6}, "core's_part_of_a_in_HSE06_MHz": -76.2, "axial_b_MHz": {"HSE06": 66.6, "DD-PBE0": 66.8, "r²SCAN": 68.1, "PBEsol": 61.2}, "principal_values_in_HSE06_MHz": [199, -1.52, -1.28], "axis_of_b_in_HSE06": "0.00 0.00 1.00"}, {"nucleus": "¹¹B", "count": 1, "role": "the defect's own", "place_Å": "0.75 0.34 0.00", "from_the_nearest_atom_with_the_most_spin_Å": 1.64, "neighbours": "3 N at 1.62 Å and 1 C at 1.64 Å", "spin_on_each_atom": {"HSE06": -0.003, "DD-PBE0": -0.003, "r²SCAN": -0.007, "PBEsol": 0.001}, "spin_in_its_sphere_in_HSE06": {"s": -0.005, "p": -0.014}, "isotropic_a_MHz": {"HSE06": -24.7, "DD-PBE0": -24.7, "r²SCAN": -27.9, "PBEsol": -19.4}, "core's_part_of_a_in_HSE06_MHz": 1.99, "axial_b_MHz": {"HSE06": 1.45, "DD-PBE0": 1.45, "r²SCAN": 1.35, "PBEsol": 1.47}, "principal_values_in_HSE06_MHz": [-27.0, -25.3, -21.8], "axis_of_b_in_HSE06": "0.93 0.37 0.00", "quadrupole_coupling_eQVzz/h_MHz": {"HSE06": -1.12, "DD-PBE0": -1.12, "r²SCAN": -1.16, "PBEsol": -1.12}, "η_in_HSE06": 0.13}, {"nucleus": "²⁹Si", "count": 2, "place_Å": "-2.26 0.67 0.00", "from_the_nearest_atom_with_the_most_spin_Å": 1.82, "neighbours": "3 N at 1.74 to 1.76 Å and 1 C at 1.82 Å", "spin_on_each_atom": {"HSE06": 0.027, "DD-PBE0": 0.027, "r²SCAN": 0.024, "PBEsol": 0.03}, "spin_in_its_sphere_in_HSE06": {"s": -0.004, "p": -0.002, "d": 0.013}, "isotropic_a_MHz": {"HSE06": 43.0, "DD-PBE0": 42.9, "r²SCAN": 42.5, "PBEsol": 35.0}, "axial_b_MHz": {"HSE06": -2.07, "DD-PBE0": -2.07, "r²SCAN": -2.11, "PBEsol": -2.13}, "principal_values_in_HSE06_MHz": [45.8, 44.3, 38.8], "axis_of_b_in_HSE06": "0.00 0.00 1.00"}, {"nucleus": "¹⁴N", "count": 2, "place_Å": "-0.90 -0.39 -2.85", "from_the_nearest_atom_with_the_most_spin_Å": 2.86, "neighbours": "3 Si at 1.73 to 1.74 Å", "spin_on_each_atom": {"HSE06": 0.051, "DD-PBE0": 0.051, "r²SCAN": 0.054, "PBEsol": 0.062}, "spin_in_its_sphere_in_HSE06": {"s": 0.003, "p": 0.034}, "isotropic_a_MHz": {"HSE06": 6.19, "DD-PBE0": 6.15, "r²SCAN": 7.49, "PBEsol": 5.07}, "core's_part_of_a_in_HSE06_MHz": -2.63, "axial_b_MHz": {"HSE06": 2.84, "DD-PBE0": 2.83, "r²SCAN": 3.08, "PBEsol": 3.27}, "principal_values_in_HSE06_MHz": [11.9, 3.36, 3.36], "axis_of_b_in_HSE06": "-0.01 -0.01 1.00", "quadrupole_coupling_eQVzz/h_MHz": {"HSE06": -2.09, "DD-PBE0": -2.1, "r²SCAN": -2.04, "PBEsol": -1.84}, "η_in_HSE06": 0.07}, {"nucleus": "¹⁴N", "count": 2, "place_Å": "1.52 -0.11 1.35", "from_the_nearest_atom_with_the_most_spin_Å": 2.65, "neighbours": "1 B at 1.62 Å and 2 Si at 1.71 to 1.72 Å", "spin_on_each_atom": {"HSE06": 0.02, "DD-PBE0": 0.02, "r²SCAN": 0.021, "PBEsol": 0.023}, "spin_in_its_sphere_in_HSE06": {"s": 0.003, "p": 0.013}, "isotropic_a_MHz": {"HSE06": 7.51, "DD-PBE0": 7.53, "r²SCAN": 7.82, "PBEsol": 7.02}, "core's_part_of_a_in_HSE06_MHz": -0.88, "axial_b_MHz": {"HSE06": 1.16, "DD-PBE0": 1.15, "r²SCAN": 1.23, "PBEsol": 1.27}, "principal_values_in_HSE06_MHz": [9.82, 6.38, 6.34], "axis_of_b_in_HSE06": "0.77 0.22 0.60", "quadrupole_coupling_eQVzz/h_MHz": {"HSE06": -2.51, "DD-PBE0": -2.52, "r²SCAN": -2.43, "PBEsol": -2.32}, "η_in_HSE06": 0.33}, {"nucleus": "¹⁴N", "count": 2, "place_Å": "-1.90 -2.63 1.45", "from_the_nearest_atom_with_the_most_spin_Å": 2.95, "neighbours": "3 Si at 1.73 to 1.75 Å", "spin_on_each_atom": {"HSE06": 0.011, "DD-PBE0": 0.011, "r²SCAN": 0.012, "PBEsol": 0.013}, "spin_in_its_sphere_in_HSE06": {"s": 0.001, "p": 0.007}, "isotropic_a_MHz": {"HSE06": 3.05, "DD-PBE0": 3.06, "r²SCAN": 3.21, "PBEsol": 2.83}, "core's_part_of_a_in_HSE06_MHz": -0.51, "axial_b_MHz": {"HSE06": 0.74, "DD-PBE0": 0.74, "r²SCAN": 0.78, "PBEsol": 0.77}, "principal_values_in_HSE06_MHz": [4.54, 2.34, 2.29], "axis_of_b_in_HSE06": "0.26 0.78 -0.58", "quadrupole_coupling_eQVzz/h_MHz": {"HSE06": -2.32, "DD-PBE0": -2.32, "r²SCAN": -2.25, "PBEsol": -2.16}, "η_in_HSE06": 0.07}, {"nucleus": "¹⁴N", "count": 2, "place_Å": "-2.34 1.62 1.46", "from_the_nearest_atom_with_the_most_spin_Å": 2.92, "neighbours": "3 Si at 1.72 to 1.74 Å", "spin_on_each_atom": {"HSE06": 0.012, "DD-PBE0": 0.012, "r²SCAN": 0.012, "PBEsol": 0.013}, "spin_in_its_sphere_in_HSE06": {"s": 0.001, "p": 0.007}, "isotropic_a_MHz": {"HSE06": 2.75, "DD-PBE0": 2.75, "r²SCAN": 2.94, "PBEsol": 2.51}, "core's_part_of_a_in_HSE06_MHz": -0.54, "axial_b_MHz": {"HSE06": 0.77, "DD-PBE0": 0.77, "r²SCAN": 0.82, "PBEsol": 0.81}, "principal_values_in_HSE06_MHz": [4.29, 2.01, 1.96], "axis_of_b_in_HSE06": "0.60 -0.58 -0.55", "quadrupole_coupling_eQVzz/h_MHz": {"HSE06": -2.34, "DD-PBE0": -2.35, "r²SCAN": -2.27, "PBEsol": -2.17}, "η_in_HSE06": 0.12}, {"nucleus": "²⁹Si", "count": 2, "place_Å": "3.07 -0.84 1.42", "from_the_nearest_atom_with_the_most_spin_Å": 4.1, "neighbours": "4 N at 1.71 to 1.75 Å", "spin_on_each_atom": {"HSE06": 0.002, "DD-PBE0": 0.002, "r²SCAN": 0.002, "PBEsol": 0.002}, "spin_in_its_sphere_in_HSE06": {"p": 0.001}, "isotropic_a_MHz": {"HSE06": -2.55, "DD-PBE0": -2.56, "r²SCAN": -2.71, "PBEsol": -2.78}, "axial_b_MHz": {"HSE06": -0.45, "DD-PBE0": -0.45, "r²SCAN": -0.47, "PBEsol": -0.45}, "principal_values_in_HSE06_MHz": [-3.45, -2.18, -2.02], "axis_of_b_in_HSE06": "0.85 -0.51 -0.12"}], "agreement_between_methods": {"about": "Each is against HSE06. The overlap is 1 − Σ|s − s′|/Σ(|s| + |s′|) over all atoms, and is 1 where their spins are the same. The counts and the mean are over the shells above that have a principal value of 5 MHz or more in HSE06, and the mean is of the changes' sizes, in the principal value whose axis lies nearest to that of HSE06's largest. DD-PBE0 has nearly HSE06's share of exact exchange in this host, so their agreement is little test.", "DD-PBE0": {"overlap_of_the_atoms'_spins": 1.0, "shells_with_the_same_sign_of_a": "5 of 5", "same_strongest_shell": true, "mean_change_in_the_largest_principal_value_percent": 0}, "r²SCAN": {"overlap_of_the_atoms'_spins": 0.99, "shells_with_the_same_sign_of_a": "5 of 5", "same_strongest_shell": true, "mean_change_in_the_largest_principal_value_percent": 12}, "PBEsol": {"overlap_of_the_atoms'_spins": 0.94, "shells_with_the_same_sign_of_a": "5 of 5", "same_strongest_shell": true, "mean_change_in_the_largest_principal_value_percent": 11}}, "host_crystal": {"space_group": "P6_3/m", "primitive_cell_Å": ["0.0000 0.0000 -2.9061", "3.8027 -6.5865 0.0000", "-7.6055 0.0000 0.0000"], "supercell_matrix": [[0, 2, 1], [0, 1, -1], [-4, -1, 0]], "nearest_image_Å": 13.2}, "run_times": ["a rough start in PBEsol or PBEsol+U, an HSE06 relaxation, and the couplings in HSE06 and then in the three other methods, in VASP (168 atoms): 2,326 s on 16 vCPUs (AMD EPYC)."]}